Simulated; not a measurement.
{"formula": "C9H13NO6S", "space_group": "P2_1", "property": "band gap under pressure", "method": {"name": "r²SCAN+rVV10, from cells of slightly less and more volume with the shape and atoms relaxed, at 0 K", "program": "dft", "known_error": "In our tests of r²SCAN on nine mostly stiff crystals without moments, the gap's dE/d ln V was on average 1.0 eV from the measured one and its dE/dP 7 meV per GPa, though a soft crystal's error per GPa can be many times that."}, "notes": ["Its molecules, chains or layers are only weakly bound to one another, so the modulus, and any slope per GPa, is rough.", "The remaining notes are on the crystal's structure and ground state.", "In a crystal of molecules, the gap in r²SCAN+rVV10 was typically 35 to 45% narrower than by G₀W₀ in our tests."], "caution": "Some of these results are doubtful; see the notes after them.", "structure": {"cell": {"a": 6.366, "b": 7.543, "c": 11.476, "beta": 94.21}, "sites": [["C", "2a", 0.0593, 0, 0.4625], ["C", "2a", 0.0673, 0.0361, 0.5814], ["C", "2a", 0.0888, 0.1326, 0.1959], ["C", "2a", 0.2188, 0.9935, 0.2691], ["C", "2a", 0.2253, 0.2843, 0.1605], ["C", "2a", 0.2328, 0.0325, 0.3979], ["C", "2a", 0.2509, 0.1066, 0.636], ["C", "2a", 0.4171, 0.1001, 0.4549], ["C", "2a", 0.4265, 0.1383, 0.5733], ["H", "2a", 0.0379, 0.6843, 0.7544], ["H", "2a", 0.0673, 0.5105, 0.3685], ["H", "2a", 0.0837, 0.4458, 0.581], ["H", "2a", 0.1017, 0.9789, 0.0456], ["H", "2a", 0.1248, 0.4649, 0.8883], ["H", "2a", 0.0777, 0.6449, 0.9666], ["H", "2a", 0.141, 0.8656, 0.2531], ["H", "2a", 0.383, 0.8968, 0.954], ["H", "2a", 0.376, 0.983, 0.2374], ["H", "2a", 0.3982, 0.7591, 0.0547], ["H", "2a", 0.4088, 0.4625, 0.2202], ["H", "2a", 0.4311, 0.6938, 0.3836], ["H", "2a", 0.447, 0.6249, 0.5945], ["O", "2a", 0.0619, 0.1119, 0.8295], ["O", "2a", 0.2507, 0.3187, 0.059], ["O", "2a", 0.2778, 0.3675, 0.7812], ["O", "2a", 0.2982, 0.8249, 0.003], ["O", "2a", 0.3172, 0.3674, 0.2512], ["O", "2a", 0.4464, 0.0937, 0.8444], ["N", "2a", 0.0087, 0.5506, 0.9118], ["S", "2a", 0.2549, 0.1743, 0.7837]], "relaxed_in": "r²SCAN+rVV10", "starting_structure": "a measured one from the Crystallography Open Database"}, "values": {"gap_slope_with_pressure_meV_per_GPa": -48.7, "gap_slope_with_log_volume_eV": 1.02, "least_direct_gap_slope_with_log_volume_eV": 0.95, "hydrostatic_bulk_modulus_GPa": 20.9}, "ground_state": {"method": "r²SCAN+rVV10", "program": "dft", "energy_above_hull_meV_per_atom": 149, "band_gap_eV": 4.52, "magnetic_order": "none"}, "notes_on_the_results": {"notes": ["With 2% less and more volume (steps of 0.02 in ln V), and the shape and atoms relaxed, the pressure changes by +0.45 and −0.39 GPa, which is a bulk modulus of 20.9 GPa. Each 1% of volume changes a by 0.54%, b by 0.26% and c by 0.21%, and the angles too.", "The r²SCAN+rVV10 gap changes by −21 meV when squeezed and by +20 meV when stretched, so dE/d ln V is 1.02 eV and dE/dP is −48.7 meV per GPa.", "The least direct gap changes by −19 meV when squeezed and by +19 meV when stretched, so its dE/d ln V is 0.95 eV and its dE/dP is −45.4 meV per GPa.", "A slope of under 1 eV in the volume is within the method's error, so even its sign is unsure."]}, "run_times": {"this_property": ["r²SCAN+rVV10 relaxation in a fixed cell, 9 runs (60 atoms, 72 k-points): from 42 s (1 step) to 3.4 min (10 steps) on 16 vCPUs (Intel Xeon), summing to 19 min.", "r²SCAN+rVV10 single point with band energies, 3 runs (60 atoms, 16 k-points, bands at 40 k-points): 31 to 35 s each on 16 vCPUs (Intel Xeon), summing to 98 s.", "Together these used 5.4 vCPU-hours."]}}